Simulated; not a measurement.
{"guest": "O", "face": "Ta(110)", "about": "O in place of Ta, from the face inwards. That bears on whether it gathers at the face of a growing film of Ta, or is buried in it.", "method": "Plane-wave PAW DFT in VASP 6.6.1, with its usual datasets at 450 eV. rev-vdW-DF2 made the structures, from the proposals of the learned potential PET-MAD. RPBE, BEEF-vdW and r²SCAN+rVV10 are single points on those, with all lengths scaled to each one's own lattice. The face is an ideal one, in a small cell with no other defect, and energies are electronic unless they say otherwise. The slab is Ta48, 11.6 Å thick with its lowest 16 atoms held, in a cell of 0.62 nm² by 25.2 Å. Its k-mesh is 3×3 for structures and 4×4 shifted for energies, which are extrapolated from a Gaussian smearing of 0.2 eV, and have a dipole correction. The slab's runs have no spin, and each state was tested for a magnet from one start in rev-vdW-DF2. Against rev-vdW-DF2's, lengths are +1.2% in RPBE, +0.7% in BEEF-vdW, +0.1% in r²SCAN+rVV10. The guest is counted from H2O less H2, in the gas, and the atom that it replaces from solid Ta.", "search": "One Ta atom was replaced in each of 3 of its planes. At each site, PET-MAD relaxed 32 starts up to 1.5 Å off the site, and DFT the lowest one or two that stayed within 2.4 Å of it and left the other atoms on theirs. Any structure in which whole planes of the film had slid was set aside, even if lower, since these values are for the unfaulted film. The guest may be lower between the atoms, on top of the face, or where a neighbour has filled the site, none of which is sought here, and nor is any barrier.", "known_errors": ["Our check against measurements, mostly quoted ones, had only lone atoms in pure metals, with no halogen and only two on a lattice site. It added the interstitials' zero-point energies. For the deepest H's energy against the enthalpy of solution in the bulk, in 14 cases (H), rev-vdW-DF2 was off by a mean 0.11 eV (24% of their mean size), and by 21% in the changes between them, which met our mark. The first figure is 42% in RPBE, 52% in BEEF-vdW and 23% in r²SCAN+rVV10. For the face's state against the deepest, beside the enthalpy of segregation, in 15 cases (C, S, Si and H), rev-vdW-DF2 was off by a mean 0.29 eV (23% of their mean size), and by 56% in the changes between them, which missed our mark. The first figure is 25% in RPBE, 25% in BEEF-vdW and 30% in r²SCAN+rVV10. Those on a lattice site were off by 0.70 eV (50%) and 0.75 eV (79%), against measurements that we had marked beforehand as weak.", "In random samples, the differences between a case's states and tops moved by a mean 0.01 eV (1% of their mean size) and at most 0.10 eV, in 174 cases, with two more k-points each way in rev-vdW-DF2. Lone atoms' formation energies then moved by a mean 0.01 eV (1% of their mean size) and at most 0.14 eV, in 171 cases. The Bader charges' grid wasn't tested.", "Our DFT code, a second code with its own datasets, differed on the energies between states and tops by a mean 0.02 eV (1% of their mean size) and at most 0.14 eV, in 122 cases, and in r²SCAN+rVV10 by a mean 0.02 eV (1% of their mean size) and at most 0.15 eV, in 122 cases. It didn't repeat the formation energies.", "On lattice sites, a larger slab moved those differences in rev-vdW-DF2 by a mean 0.11 eV (13% of their mean size) and at most 0.53 eV, in 18 cases, and the formation energies by a mean 0.09 eV (5% of their mean size) and at most 0.59 eV, in 20 cases.", "Between the atoms, a larger slab moved those differences in rev-vdW-DF2 by a mean 0.08 eV (4% of their mean size) and at most 0.37 eV, in 9 cases, and the formation energies by a mean 0.05 eV (4% of their mean size) and at most 0.20 eV, in 9 cases.", "With three times the starts, on the same potential, 1 of 119 states and 1 of 15 tops were new or over 0.05 eV lower."], "sites": [{"site_under_the_outermost_atoms_Å": 0.0, "the_guest_lies": "beside or over the vacancy, rather than in it", "formation_energy_eV": {"rev-vdW-DF2": -1.29, "RPBE": -0.95, "BEEF-vdW": -1.19, "r²SCAN+rVV10": -1.5, "range": "0.55 eV, 45% of their mean size", "signs": "agree"}, "energy_over_that_at_4.6_Å_eV": {"rev-vdW-DF2": -1.7, "RPBE": -1.87, "BEEF-vdW": -1.97, "r²SCAN+rVV10": -1.84, "range": "0.27 eV, 15% of their mean size", "signs": "agree"}, "in_rev-vdW-DF2": {"move_off_the_site_Å": 1.71, "height_over_the_clean_face's_outermost_atoms_Å": 0.13, "nearest_neighbours_Å": {"Ta": [2.06, 2.17, 2.17, 2.28]}, "bader_charge_e": -1.27, "largest_move_of_a_film_atom_Å": 0.48, "it_and_its_neighbours_Å": "O 0.00 0.00 0.13; Ta -1.68 1.19 0.12; Ta 1.32 1.71 -0.12; Ta -1.17 -1.81 -0.12; Ta 0.05 -0.04 -2.14"}}, {"site_under_the_outermost_atoms_Å": 2.2, "the_guest_lies": "beside or over the vacancy, rather than in it", "formation_energy_eV": {"rev-vdW-DF2": 0.55, "RPBE": 1.02, "BEEF-vdW": 0.87, "r²SCAN+rVV10": 0.42, "range": "0.60 eV, 84% of their mean size", "signs": "agree"}, "energy_over_that_at_4.6_Å_eV": {"rev-vdW-DF2": 0.15, "RPBE": 0.1, "BEEF-vdW": 0.09, "r²SCAN+rVV10": 0.07, "range": "0.08 eV, 78% of their mean size", "signs": "agree"}, "in_rev-vdW-DF2": {"move_off_the_site_Å": 1.5, "height_over_the_clean_face's_outermost_atoms_Å": -3.35, "nearest_neighbours_Å": {"Ta": [2.11, 2.16, 2.16, 2.21, 2.21]}, "bader_charge_e": -1.3, "largest_move_of_a_film_atom_Å": 0.31, "it_and_its_neighbours_Å": "O 0.00 0.00 -3.35; Ta -0.88 -1.25 -4.80; Ta 1.85 -0.06 -4.47; Ta -0.67 1.72 -4.47; Ta 0.60 -1.83 -2.27; Ta -1.93 -0.04 -2.27"}}, {"site_under_the_outermost_atoms_Å": 4.6, "the_guest_lies": "beside or over the vacancy, rather than in it", "formation_energy_eV": {"rev-vdW-DF2": 0.4, "RPBE": 0.92, "BEEF-vdW": 0.78, "r²SCAN+rVV10": 0.35, "range": "0.57 eV, 93% of their mean size", "signs": "agree"}, "in_rev-vdW-DF2": {"move_off_the_site_Å": 1.54, "height_over_the_clean_face's_outermost_atoms_Å": -4.63, "nearest_neighbours_Å": {"Ta": [2.12, 2.16, 2.16, 2.18, 2.21]}, "bader_charge_e": -1.3, "largest_move_of_a_film_atom_Å": 0.36, "it_and_its_neighbours_Å": "O 0.00 0.00 -4.63; Ta -1.73 1.22 -4.61; Ta 1.21 1.79 -4.62; Ta -1.29 -1.74 -4.62; Ta -0.07 0.05 -6.81; Ta -0.08 0.05 -2.43"}}], "doubts": ["Some of these results are doubtful; see the notes after them."], "notes_on_the_results": {"doubts": ["The state at 0.0 Å isn't the lowest that was found. A structure with the guest over 2.4 Å from the site lies 0.38 eV lower, in rev-vdW-DF2 on the structures' mesh, and such structures weren't sought for themselves."]}, "run_times": ["rev-vdW-DF2 single points on a crystal at several volumes in VASP (1 atoms): 398 s on 16 vCPUs (AMD EPYC).", "RPBE single points on a crystal at several volumes in VASP (1 atoms): 25 s on 16 vCPUs (AMD EPYC).", "BEEF-vdW single points on a crystal at several volumes in VASP (1 atoms): 386 s on 16 vCPUs (AMD EPYC).", "r²SCAN+rVV10 single points on a crystal at several volumes in VASP (1 atoms): 97 s on 16 vCPUs (AMD EPYC).", "a search with the learned potential PET-MAD, 4 runs (48 atoms): 24 to 40 s each on 16 vCPUs (AMD EPYC, Intel Xeon).", "rev-vdW-DF2 relaxation of a slab in VASP, with the learned potential PET-MAD choosing the steps, 9 runs (48 atoms): 657 to 1,162 s each on 16 vCPUs (AMD EPYC, Intel Xeon).", "rev-vdW-DF2 single point on a slab in VASP, with Bader's charges by critic2, 5 runs (48 atoms): 451 to 661 s each on 16 vCPUs (AMD EPYC, Intel Xeon).", "RPBE, BEEF-vdW and r²SCAN+rVV10 single points on a slab in VASP, 4 runs (48 atoms): 2,003 to 2,518 s each on 16 vCPUs (AMD EPYC).", "rev-vdW-DF2 test for spin in VASP, 4 runs (48 atoms): 1,242 to 9,610 s each on 16 vCPUs (AMD EPYC).", "rev-vdW-DF2 relaxation of a molecule, and its single points in four functionals, in VASP, 2 runs (2 to 3 atoms): 132 to 209 s each on 16 vCPUs (AMD EPYC)."]}